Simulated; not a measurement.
{"formula": "MnCu7Al4", "space_group": "P-1", "property": "electric field gradients and quadrupole couplings", "method": {"name": "r²SCAN", "program": "dft", "known_error": "In our tests on 74 crystals, none a known magnet or with a U, 83 quadrupole couplings lay typically 10% from the measured ones, but small ones can be far off, and in four salts with nearly degenerate d orbitals Fe's Mössbauer splittings were mostly 1.6 to 3 times too large."}, "notes": ["The gradients are for atoms at rest. Vzz is the tensor's principal value of largest size. A coupling is the size of eQVzz/h, for the isotope's tabulated quadrupole moment Q (Stone, IAEA, INDC(NDS)-0833, 2021). A site's number counts its element's sites in the structure's order.", "The gradients are those of the magnetic state, whose order, uneven filling of the orbitals or slight distortion can give a site a gradient or an asymmetry that the structure's symmetry forbids. Where it makes a site's atoms differ, the largest is given. An NQR line leaves out the hyperfine field of that order, which would split it.", "The remaining notes are on the crystal's structure and ground state.", "r²SCAN can give a metal moments that are too large, or that the real one lacks, and can choose the wrong order."], "caution": "Some of these results are doubtful; see the notes after them.", "structure": {"cell": {"a": 5.136, "b": 5.962, "c": 5.585, "alpha": 74.11, "beta": 68.18, "gamma": 80.26}, "sites": [["Mn", "1a", 0, 0, 0], ["Cu", "1d", 0.5, 0, 0], ["Cu", "2i", 0.0976, 0.3469, 0.1601], ["Cu", "2i", 0.2502, 0.0099, 0.49], ["Cu", "2i", 0.3241, 0.3346, 0.6679], ["Al", "2i", 0.1715, 0.6782, 0.3465], ["Al", "2i", 0.4072, 0.6781, 0.8134]], "relaxed_in": "r²SCAN", "starting_structure": "a calculated one from the Alexandria database"}, "values": {"sites": {"Mn": {"Vzz_1e21_V_per_m2": -1.24, "asymmetry": 0.35, "isotope": "55Mn", "quadrupole_coupling_size_MHz": 9.92, "highest_NQR_line_MHz": 2.91}, "Cu1": {"Vzz_1e21_V_per_m2": 2.04, "asymmetry": 0.74, "Vzz_axis": "at 66° to its shortest bond (to Mn)", "isotope": "63Cu", "quadrupole_coupling_size_MHz": 10.8, "highest_NQR_line_MHz": 5.9}, "Cu2": {"Vzz_1e21_V_per_m2": 1.72, "asymmetry": 0.89, "Vzz_axis": "at 71° to its shortest bond (to Cu)", "isotope": "63Cu", "quadrupole_coupling_size_MHz": 9.16, "highest_NQR_line_MHz": 5.15}, "Cu3": {"Vzz_1e21_V_per_m2": 1.32, "asymmetry": 0.2, "Vzz_axis": "at 40° to its shortest bond (to Al)", "isotope": "63Cu", "quadrupole_coupling_size_MHz": 7.03, "highest_NQR_line_MHz": 3.54}, "Cu4": {"Vzz_1e21_V_per_m2": 2.11, "asymmetry": 0.4, "Vzz_axis": "at 60° to its shortest bond (to Cu)", "isotope": "63Cu", "quadrupole_coupling_size_MHz": 11.2, "highest_NQR_line_MHz": 5.74}, "Al1": {"Vzz_1e21_V_per_m2": 0.84, "asymmetry": 0.67, "isotope": "27Al", "quadrupole_coupling_size_MHz": 2.98, "highest_NQR_line_MHz": 0.831}, "Al2": {"Vzz_1e21_V_per_m2": 0.97, "asymmetry": 0.07, "isotope": "27Al", "quadrupole_coupling_size_MHz": 3.42, "highest_NQR_line_MHz": 1.03}}}, "ground_state": {"method": "r²SCAN", "program": "dft", "energy_above_hull_meV_per_atom": 67, "magnetic_order": "antiferromagnetic"}, "notes_on_the_results": {"notes": ["By Löwdin's projections, Cu1's d orbitals hold 9.73 electrons, and dxy + dx²−y² − (dxz + dyz)/2 − dz² is +0.03, with z along the axis of Vzz; Cu2's d orbitals hold 9.73 electrons, and dxy + dx²−y² − (dxz + dyz)/2 − dz² is +0.03, with z along the axis of Vzz; Cu4's d orbitals hold 9.73 electrons, and dxy + dx²−y² − (dxz + dyz)/2 − dz² is +0.01, with z along the axis of Vzz. These counts move charge from anions to cations, so they compare only between sites with like neighbours, and to about 0.03 electron. A positive imbalance makes Vzz more positive, but uneven p orbitals, which aren't counted, often outweigh it.", "At Mn, Al1 and Al2, a coarser mesh of k-points may change the gradient by up to a quarter, or by 0.04 × 10²¹ V/m² where it is small.", "Where the asymmetry is near 1, Vzz's sign and axis say little."]}, "run_times": {"this_property": ["r²SCAN single point with electric field gradients, 2 runs (24 atoms, spin-polarised): 5.5 min (336 k-points) and 17 min (726 k-points) on 16 vCPUs.", "r²SCAN single point (24 atoms, 336 k-points, spin-polarised): 5.7 min on 16 vCPUs (Intel Xeon).", "Together these used 7.6 vCPU-hours."]}}